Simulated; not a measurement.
{"formula": "PdAsTe", "space_group": "P2_13", "property": "orbital make-up of the electronic states", "method": {"name": "r²SCAN, with Löwdin's projections of the states", "program": "our DFT code", "known_error": "In our tests on 61 crystals, our DFT code and VASP agreed within 0.05 eV on a centre and 1 point on a share nine times in ten, but another choice of orbitals often changes a share by 10 to 60% of itself, and typically moves a centre by 0.1 eV, or by 0.3 for an early metal's d and 0.7 for a metal's p."}, "notes": ["Our DFT code projects the states on free atoms' orbitals, made orthogonal by Löwdin's method, and our own script averages over energy, so counts and shares are approximate.", "A shell's centre is the mean energy of the middle 80% of its filled states, over all its element's atoms, and its marks are the means around their 10% and 90% points. Its count includes its share of the bonds, so a formally empty shell has one too.", "Energies are from the Fermi level, and states are counted down to −12 eV, or −17 for As 4s, As 4p, Te 5s and Te 5p. A shell may have gaps between its marks, so its centre is a mean and needn't be a level. Weight in a distant band can pull a mark far out, and the centre too.", "Densities of states are of both spins, and are converged to about 5%, except beside narrow peaks and in dips. Those at the Fermi level are averaged over about 0.1 eV, so beside a steep edge they take in its tail.", "The rest of the states lies in shells that aren't named, such as most elements' outer s, or in no orbital, as between the atoms. Most metals' empty p shells aren't projected on, so their neighbours' counts and shares take in part of that weight.", "These states are calculated without spin–orbit coupling, which would split Te 5p."], "values": {"filled_shells": {"Pd 4d": {"electrons_per_atom": 9.1, "centre_eV": -3.83, "lower_mark_eV": -5.5, "upper_mark_eV": -2.3}, "As 4s": {"electrons_per_atom": 1.8, "centre_eV": -11.07, "lower_mark_eV": -13.2, "upper_mark_eV": -4.9}, "As 4p": {"electrons_per_atom": 3.4, "centre_eV": -3.68, "lower_mark_eV": -6.7, "upper_mark_eV": -1.2}, "Te 5s": {"electrons_per_atom": 1.8, "centre_eV": -11.95, "lower_mark_eV": -13.5, "upper_mark_eV": -6.6}, "Te 5p": {"electrons_per_atom": 4.0, "centre_eV": -3.82, "lower_mark_eV": -6.6, "upper_mark_eV": -1.1}}, "states_at_the_fermi_level_per_eV_per_atom": 0.5, "mean_states_per_eV_per_atom_in_ranges_from_the_fermi_level": {"−1.5 to 0 eV": 0.35, "−0.3 to 0 eV": 0.48, "0 to 0.3 eV": 0.42, "0 to 1.5 eV": 0.49}, "shares_at_the_fermi_level_percent": {"Te 5p": 34, "Pd 4d": 29, "As 4p": 24, "As 4s": 6, "Te 5s": 3, "the rest": 4}, "states_at_the_fermi_level_per_eV_per_atom_of_its_element": {"Pd 4d": 0.44, "As 4s": 0.089, "As 4p": 0.37, "Te 5s": 0.041, "Te 5p": 0.51}}, "structure": {"cell": {"a": 6.369}, "sites": [["Pd", "4a", 0.2644, 0.2644, 0.2644], ["As", "4a", 0.8695, 0.8695, 0.8695], ["Te", "4a", 0.6285, 0.6285, 0.6285]], "relaxed_in": "r²SCAN", "starting_structure": "a calculated one, made by putting other elements into a structure from the Materials Project or the Crystallography Open Database and relaxing it with the learned potential PET-OMat"}, "ground_state": {"method": "r²SCAN", "program": "our DFT code", "energy_above_hull_meV_per_atom": 33, "magnetic_order": "none"}, "notes_on_the_results": {"notes": ["Within 1.5 eV of the Fermi level the density of states, per eV and atom and averaged over about 0.1 eV, is highest (0.67) at +1.00 eV. Within 1.5 eV of the Fermi level it is lowest (0.12) at −0.95 eV."]}, "run_times": {"this_property": ["Our DFT code, r²SCAN single point with density of states (12 atoms, 6×6×6 k-mesh, 11×11×11 k-mesh for the density of states): 20 s on 16 vCPUs (AMD EPYC)."]}}